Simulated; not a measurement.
{"formula": "Ag2ZnGeS4", "space_group": "I-4", "property": "point defect", "of": {"defect": "N on S's site"}, "method": {"name": "DD-RSH-CAM supercell at one k-point, with the atoms held where r²SCAN left them after a search in PBEsol, and corrected for its size", "program": "VASP 6.6.1, with our DFT code for the band gap and the permittivities, and pydefect 0.10.1 for the correction", "known_error": "Four deep acceptors' levels were 0.4 to 1.2 eV deeper than measured."}, "notes": ["Charges from +3 to −1 were calculated, in a supercell of 48 atoms whose images lie 10.5 Å apart. There, at one mean-value k-point, away from Γ, VASP relaxed 16 defect structures with PBEsol, and then, with r²SCAN, the best at each charge that the defect held. A relaxation stops, often at its first step in the second functional, once it is predicted to gain under 4 meV more in the first or 8 meV in the second, and that gain is counted. One that runs out of steps may have up to 50 meV left. The size correction (after Kumagai and Oba) uses a static permittivity of 9.1 to 9.2 by axis.", "Only the nearest neighbours are listed, so longer bonds may be left out.", "The remaining notes are on the crystal's structure and ground state.", "r²SCAN puts Cu's and Ag's filled d levels too high, so such a compound's gap is typically 0.6 to 1.1 eV too narrow, and can close."], "caution": "Some of these results are doubtful; see the notes after them.", "values": {"host_band_gap_eV": 2.68, "stable_charges": null, "transition_levels": [{"charges": "+2/0", "above_valence_band_eV": null, "below_conduction_band_eV": null}, {"charges": "0/-1", "above_valence_band_eV": 0.99, "below_conduction_band_eV": 1.68}]}, "structure": {"cell": {"a": 5.743, "c": 10.414}, "sites": [["Ag", "2a", 0, 0, 0], ["Ag", "2c", 0, 0.5, 0.25], ["Zn", "2b", 0, 0, 0.5], ["Ge", "2d", 0, 0.5, 0.75], ["S", "8g", 0.2101, 0.2598, 0.6275]], "relaxed_in": "r²SCAN", "starting_structure": "a calculated one from the Materials Project"}, "ground_state": {"method": "r²SCAN", "program": "our DFT code", "energy_above_hull_meV_per_atom": 0, "magnetic_order": "none"}, "notes_on_the_results": {"notes": ["VASP then ran DD-RSH-CAM on five of the defect's structures and on the perfect cell, with the atoms held. Those are the states that were stable in r²SCAN or might become so, and the hybrid hasn't tested any other charge. The valence-band top is the perfect cell's highest level, moved by r²SCAN's step from its k-point to the true top, and the gap of 2.7 eV is DD-RSH-CAM's by our DFT code. DD-RSH-CAM's share of exact exchange falls from 100% at short range to 15% at long range, which is the inverse of the crystal's electronic permittivity, and is half way between at 0.4 Å.", "At a charge of +1 it was run only without spin, between two states that have spin. So a lower state there may have been missed, and the level that skips it isn't settled.", "As the Fermi level rises through the gap, the defect's charge seems to go from +2 to 0, then −1. (+2/0) isn't settled, and came out 0.23 eV above the valence-band top and 2.45 eV below the conduction-band bottom. It takes more than one electron at once, but there the charge +1 lies 0.09 eV higher, so near that a negative U isn't shown. (0/−1) lies 0.99 eV above the valence-band top and 1.68 eV below the conduction-band bottom.", "Counting from the valence-band top, the study from r²SCAN's energies, in HSE06's gap of 2.2 eV, has (0/−1) at 0.75 eV. That puts (0/−1) 1.40 eV below HSE06's conduction-band bottom.", "At a charge of −1, it has 1 Ge at 1.80 Å, 1 Zn at 1.93 Å and 2 Ag at 2.23 to 2.27 Å, where S had 1 Ge at 2.23 Å, 1 Zn at 2.33 Å and 2 Ag at 2.54 to 2.57 Å. At a charge of 0, with one unpaired electron and 59% of the atoms' spin on one N, it has 1 Ge at 1.86 Å, 1 Zn at 1.98 Å and 2 Ag at 2.19 to 2.23 Å, where S had 1 Ge at 2.23 Å, 1 Zn at 2.33 Å and 2 Ag at 2.54 to 2.57 Å. At a charge of +2, with one unpaired electron and 73% of the atoms' spin on one N and one S, it has 1 S at 1.73 Å, 1 Ge at 1.91 Å and 1 Zn at 2.05 Å, where S had 1 Ge at 2.23 Å, 1 Zn at 2.33 Å and 2 Ag at 2.54 to 2.57 Å (of which 2 Ag are now 2.84 to 4.06 Å away), and lies 1.0 Å off the site, and one S atom has moved 1.1 Å towards the defect's site.", "At a charge of +2, DD-RSH-CAM leaves a force of 1.6 eV/Å, net of any in the perfect cell, on an atom, so that state might gain up to some tenths of an eV by relaxing.", "That near the valence-band top, and at so high a charge, (+2/0) may not lie in the gap at all, given the error of the correction for the cell's size."]}, "run_times": {"this_property": ["Our DFT code, r²SCAN DFPT permittivity and Born charges with their ground state (8 atoms, 128 k-points, further k-points of its own for the field's response): 32 s on 16 vCPUs (AMD EPYC).", "Our DFT code, RPA@r²SCAN dielectric matrix at one q-point with its ground state (8 atoms, 4 k-points, 717 empty bands, 150 eV screening cutoff): 10 s on 16 vCPUs (AMD EPYC).", "Our DFT code, DD-RSH-CAM single point (8 atoms, 5×5×5 k-mesh): 62 s on 16 vCPUs (AMD EPYC).", "Our DFT code, DD-RSH-CAM's screened stand-in single point with band energies (8 atoms, 5×5×5 k-mesh, bands at 2 k-points): 2.0 min on 16 vCPUs (AMD EPYC).", "Our DFT code, r²SCAN single point (8 atoms, 4×4×4 k-mesh): 9 s on 4 vCPUs (Intel Xeon Platinum 8375C).", "Our DFT code, HSE06 single point with band energies (8 atoms, 5×5×5 k-mesh, bands at 2 k-points): 73 s on 16 vCPUs (AMD EPYC).", "Our DFT code, r²SCAN single point with band energies (8 atoms, 5×5×5 k-mesh, bands at 4 k-points): 8 s on 4 vCPUs (AMD EPYC).", "Our DFT code, r²SCAN DFPT Γ-point phonons, permittivity and Born charges with their ground state (8 atoms, 128 k-points, further k-points of its own for the field's response): 2.9 min on 4 vCPUs (Intel Xeon Platinum 8375C).", "pydefect, finite-size charge corrections, 26 runs: 1 to 3 s each on 4 vCPUs, summing to 54 s.", "Its runs, timed or not, include those on the perfect crystal, and the semilocal search for the defect's structures."]}}